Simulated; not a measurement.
{"formula": "YbAl2Se4", "space_group": "Cccm", "property": "orbital make-up of the electronic states", "method": {"name": "r²SCAN, with Löwdin's projections of the states", "program": "our DFT code", "known_error": "In our tests on 61 crystals, our DFT code and VASP agreed within 0.05 eV on a centre and 1 point on a share nine times in ten, but another choice of orbitals often changes a share by 10 to 60% of itself, and typically moves a centre by 0.1 eV, or by 0.3 for an early metal's d and 0.7 for a metal's p."}, "notes": ["Our DFT code projects the states on free atoms' orbitals, made orthogonal by Löwdin's method, and our own script averages over energy, so counts and shares are approximate.", "A shell's centre is the mean energy of the middle 80% of its filled states, over all its element's atoms, and its marks are the means around their 10% and 90% points. Its count includes its share of the bonds, so a formally empty shell has one too.", "Energies are from the valence-band top, and states are counted down to −12 eV, or −17 for Yb 5d, Al 3p and Se 4p. A shell may have gaps between its marks, so its centre is a mean and needn't be a level. Weight in a distant band can pull a mark far out, and the centre too.", "The shares of the highest filled and the lowest empty state are means over any states that are degenerate with them. Those within 0.3 eV can differ, since a flatter band nearby can outweigh that state.", "The d shell of Yb is wide enough to take in part of the neighbours' states, so its weight in the filled states can be too high.", "These states are calculated without spin–orbit coupling, which would split Se 4p and Yb 4f, and could mix or swap the make-up of the band edges.", "The remaining notes are on the crystal's structure and ground state.", "r²SCAN binds trivalent Yb too weakly, by about 0.6 eV for each Yb atom beyond its usual error, and divalent YbCl₂ by 0.4, in our tests against measurement.", "r²SCAN puts ytterbium's filled 4f states too high, so the real gap may be much wider than r²SCAN's.", "With spin–orbit coupling a gap in r²SCAN is usually too narrow, so it needn't be nearer the real one than the gap without."], "caution": "Some of these results are doubtful; see the notes after them.", "structure": {"cell": {"a": 6.237, "b": 10.593, "c": 10.61}, "sites": [["Yb", "4a", 0, 0, 0.25], ["Al", "8l", 0.0014, 0.2614, 0], ["Se", "8k", 0.25, 0.25, 0.1722], ["Se", "8l", 0.2319, 0.9212, 0]], "relaxed_in": "r²SCAN", "starting_structure": "a guess, made by putting other elements into another crystal's structure, and relaxing or resizing it with learned potentials"}, "values": {"filled_shells": {"Yb 5d": {"electrons_per_atom": 1.3, "centre_eV": null, "lower_mark_eV": null, "upper_mark_eV": -3.3}, "Yb 4f": {"electrons_per_atom": 13.9, "centre_eV": -0.04, "lower_mark_eV": -0.1, "upper_mark_eV": 0.0}, "Al 3p": {"electrons_per_atom": 1.6, "centre_eV": null, "lower_mark_eV": null, "upper_mark_eV": -3.8}, "Se 4p": {"electrons_per_atom": 4.6, "centre_eV": -4.52, "lower_mark_eV": -7.0, "upper_mark_eV": -3.1}}, "shares_within_0.3_eV_of_the_valence_band_top_percent": {"Yb 4f": 99}, "shares_within_0.3_eV_of_the_conduction_band_bottom_percent": {"Yb 5d": 17, "Se 4p": 14, "Al 3p": 13, "Yb 4f": 1, "the rest": 55}, "shares_of_the_highest_filled_state_percent": {"Yb 4f": 98, "Se 4p": 2}, "shares_of_the_lowest_empty_state_percent": {"Yb 5d": 5, "Se 4p": 4, "the rest": 91}}, "ground_state": {"method": "r²SCAN", "program": "our DFT code", "energy_above_hull_meV_per_atom": 5, "magnetic_order": "none"}, "notes_on_the_results": {"notes": ["Part of Yb 5d lies far down, among the s bands, which pull its lower mark down to −15.1 eV, and can pull its centre too, which comes out at −7.08 eV, so neither is given as a value.", "Part of Al 3p lies far down, among the s bands, which pull its lower mark down to −15.0 eV, and can pull its centre too, which comes out at −8.08 eV, so neither is given as a value.", "The rest of the states lies in shells that aren't named, such as most elements' outer s, or in no orbital, as between the atoms. At the conduction-band bottom it is so large that the named shells are a poor description. Most metals' empty p shells aren't projected on, so their neighbours' counts and shares take in part of that weight."]}, "run_times": {"this_property": ["Our DFT code, r²SCAN single point with density of states (14 atoms, 108 k-points, 726-point k-mesh for the density of states): 48 s on 16 vCPUs (Intel Xeon)."]}}